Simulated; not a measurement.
{"formula": "NbMnRuRh", "space_group": "F-43m", "property": "optical response and colour of a metal", "method": {"name": "r²SCAN", "program": "dft", "known_error": "In our tests on 21 metals, its reflectance near 633 nm missed the measured one by 4 percentage points in the median, but by 19 to 28 in copper, TiN and AuAl₂, and in an earlier test by 38 in VN."}, "notes": ["The spectrum is that of independent particles, without local fields or spin–orbit coupling. The free electrons' damping isn't calculated, but taken as 0.1 eV. The transitions between bands are smeared by 0.1 eV, and their lifetimes, which would smooth peaks and dips, are left out.", "A reflectance is a flat surface's at normal incidence, and the colour is that of its mirror reflection in daylight. They and ε are means over polarisations. The film is free-standing and has that mean ε, and the sunlight is AM1.5G. The sphere is far smaller than the wavelength, and a value for a range is a mean over photon energy.", "These are the figures of the magnetic order that is given, and can change much with that order. The plasma energy and colour can be far off if the moments are false.", "The lowest plasmon is taken as the first energy at which ε₁ rises through zero with an ε₂ under 2, or under 5 if that zero is sharp. The strongest peak of energy loss can lie far higher. Over 8 eV ε₁ often grazes zero, so the plasmon can be many eV wide, and another zero could have counted. Its energy hasn't been tested against measurement.", "The remaining notes are on the crystal's structure and ground state.", "r²SCAN can give a metal moments that are too large, or that the real one lacks, and can choose the wrong order."], "values": {"unscreened_plasma_energy_of_free_electrons_eV": 3.31, "lowest_plasmon_eV": 10.02, "interband_onset_eV": null, "reflectance_percent": {"450 nm": 59, "550 nm": 59, "633 nm": 55, "650 nm": 55}, "permittivity_at_633_nm": {"ε1": 16, "ε2": 29}, "interband_ε2": {"0.5 eV": 54, "0.75 eV": 44, "1 eV": 40, "1.25 eV": 37, "1.5 eV": 24, "2 eV": 29, "3 eV": 32, "5 eV": 11}, "colour_CIELAB": {"L*": 81, "a*": -2, "b*": -1, "C*": 2}, "sunlight_absorbed_by_an_opaque_piece_percent": 42, "daylight_through_a_10_nm_film_percent": 12, "absorption_of_a_small_sphere_in_water_um2_per_um3": {"400 to 700 nm": 7.2, "700 to 1350 nm": 3.5}, "mean_interband_ε2_from_800_to_2500_nm": 39}, "structure": {"cell": {"a": 6.206}, "sites": [["Nb", "4a", 0, 0, 0], ["Mn", "4b", 0.5, 0.5, 0.5], ["Ru", "4c", 0.25, 0.25, 0.25], ["Rh", "4d", 0.75, 0.75, 0.75]], "relaxed_in": "r²SCAN", "starting_structure": "a calculated one from the Alexandria database"}, "ground_state": {"method": "r²SCAN", "program": "dft", "energy_above_hull_meV_per_atom": 0, "magnetic_order": "ferromagnetic"}, "notes_on_the_results": {"notes": ["The mean ε₁ first rises through zero at 0.38 eV, but with an ε₂ of 67 that is too damped to count as a plasmon. The lowest zero that is sharp, or has little loss, is the plasmon at 10.02 eV.", "Up to 8 eV, the mean ε₂ of the transitions between bands has local peaks of 54 at 0.5 eV and 36 at 2.3 eV. It is already over 1 at 0.3 eV, the lowest energy that is looked at, so no onset is given. A clear window, in which it stays under 1 just above the plasmon, is looked for only where the plasmon lies under 5 eV.", "The absorption of a small sphere of it in water has no strong, clear peak between 0.5 and 5 eV, but rises to 46 μm² per μm³ by 5 eV. The sphere's plasmon needs ε₁ near −3.5 and a small ε₂."]}, "run_times": {"this_property": ["r²SCAN single point with independent-particle optics (4 atoms, 15×15×15 k-mesh, 73 bands, k·p interpolation between the k-points, spin-polarised): 2.7 min on 4 vCPUs (Intel Xeon)."]}}